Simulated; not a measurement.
{"subject": "A step of wet etching: the Si–O bond of SiF₃–OSi(OH)₃, attacked in water by NH₂O⁻, with 3 further water molecules", "context": "The cluster is a free molecule that stands for one site of SiO₂, with no lattice to hold it. The etchant is met in alkalis with hydroxylamine. Clusters and etchants are crossed systematically, so this needn't be a workable etch, and one step's rate isn't a film's etch rate.", "cluster_smiles": "O[Si](O)(O)[O:2][Si:1](F)(F)F", "etchant_smiles": "[O-:3]N", "numbered_atoms": "1 is the centre, 2 leaves it, and 3 or an atom like it attacks. Protons on N, O, S and halogens are free to move, so the names are of the starting forms.", "total_charge": -1, "method": {"search": "A learned potential (OrbMol-v2), with a correction for the solvent that we fitted to DFT, searched at random for the complexes, intermediates and saddles, with protons passing directly or by way of the other molecules. It kept only paths on which the named etchant breaks the named bond, though a water may bind the centre too, and which leave the cluster's other bonds whole. So an attack by another of the molecules, on another bond or on a capping group may be faster. Most of that search ran on a quicker network that we taught to copy the potential, which then refined the lowest. All structures are closed shells, so no path by way of radicals, or of the solid's own electrons and holes, was searched.", "structures_and_vibrations": "B3LYP-D4 in PySCF, in a C-PCM continuum of water with SMD's radii (but at least 2 Å for metals), then converged the lowest candidates, followed each saddle downhill to both its ends by relaxations in short steps, and gave the vibrations, by differences of its forces. Its basis is def2-SVP on H to F, and def2-TZVP on heavier atoms without the main groups' f functions, with diffuse functions on N, chalcogens and halogens. Every structure, vibration and energy here is from DFT or beyond. ", "energies": "Final energies are single points by PySCF, in the def2-TZVPD basis with density fitting, in SMD's continuum of water at 25 °C, with SMD18's radii for Br and I and at least 2 Å for each metal. Elements past Kr have def2's scalar-relativistic core potentials, and there is no other relativity, no spin–orbit coupling and no counterpoise correction. The second continuum is C-PCM, with 1.2 times the van der Waals radii (1.32 Å for H, and at least 2.4 Å for metals) and no surface tensions. The values in a vacuum are on the same structures. There most ions with two or more negative charges don't bind their last electrons, which only the basis holds in. CCSD(T) is a composite estimate of its basis limit in a vacuum, with ωB97M-V's solvation energy added: Hartree–Fock in quadruple zeta, MP2's correlation extrapolated from triple and quadruple zeta (both by PySCF), and Psi4's DLPNO-CCSD(T) less its local MP2 in triple zeta, with its normal cut-offs, but for a tight one on pairs and looser ones on triples. The bases are jun-cc-pV(n+d)Z for H, B to F and Al to Cl, cc-pwCVnZ for the d block, and aug-cc-pwCVnZ less its highest diffuse shell for the heavier p block, with core potentials from Cu on. The d block's outer cores and the heavier p block's d shells are correlated, and other cores are frozen. On 14 small reactions of ours, the local approximation was 0.014 eV (0.6% of their mean size) from canonical CCSD(T) on average, and at most 0.04 eV (3%), and bound every complex a little too weakly.", "charges_and_bond_orders": "Charges, Wiberg's bond orders (both in intrinsic atomic orbitals) and frontier levels are ωB97M-V's in SMD. Atoms are numbered by their lines in that point's own structure, and angles are in degrees.", "free_energies": "A free energy adds to each method's energy the zero-point and thermal terms of a rigid rotor and harmonic oscillator, with Grimme's free-rotor entropy for soft modes, at 1 mol/L. Each state is the lowest arrangement that was found for it, with no symmetry number or entropy of conformers, so values are for one bond. Changes of conformer and of hydrogen bonds, the moves of protons away from an intermediate's centre or within the reactants' and products' complexes, and a metal's uptake of water are all taken to be fast.", "barriers_and_rates": "The barrier is the largest rise in free energy along the path, from the separate reactants, their complex, or any intermediate that is reached before that rise's top. B3LYP-D4, with estimated thermal terms, judges which minima off the path are so reached. But where such a minimum seemed deep enough to raise the barrier, and its way in lay within about 30 kJ/mol of that top, ωB97M-V at 25 °C settles it for all methods. Every method's barrier is along the path that is lowest by ωB97M-V, which needn't be its own lowest. Rates are Eyring's, with no tunnelling or recrossing. The continuum is that of pure water at 25 °C at every temperature, which is a rough stand-in for a hot or concentrated bath, and its own entropy is counted in the energy. Bringing molecules together costs a gas's entropy here, so a barrier from the separate reactants probably grows too fast with temperature, by roughly 15 kJ/mol in 100 K, and these rates give no reliable activation energy."}, "known_errors": "These calculations missed their check against measurements, in every method. On 31 measured rates of molecules in water, ωB97M-V's barriers are 13 kJ/mol (17%) off on average, which is over a hundredfold in rate. It orders 49 of 53 clearly different pairs of molecules' rates rightly, but its differences are about as far off as the measured ones are large. Against 19 etch rates of Si, Ge and their compounds, each taken as one site's barrier, it's 27 kJ/mol (30%) off, and orders only 16 of 21 clear pairs rightly, so it doesn't predict selectivities. Its 22 activation energies are 30 kJ/mol (51%) too low on average. No molecule tested an oxidation, fluoride's attack on Si, or any bond of Si or Ge but Si–O, and nothing tested HfO₂, ZrO₂, a low-k film or any III–V compound but AlN. For Si–O bonds, ωB97M-V's barriers are 13 kJ/mol (19%) too high on average for four methylsiloxanes with H₃O⁺ and OH⁻, but 30 (30%) too low against six etch rates of silica. In our own tests, three new searches in place of the one, with an earlier and less thorough way of following them up, moved 102 barriers by 4 kJ/mol (6%) on average, 13 of them by over 10, and by at most 26. Converging and vibrating the structures again in a triple-zeta basis on every atom moved 21 smaller cases' barriers by 1.2 kJ/mol (1.4%) on average, and by at most 4. The forces leave out the grid's response. Adding it, on a finer grid, moved 34 structures' free energies by 0.3 kJ/mol on average (0.4% of a typical barrier), and by at most 3.", "separate_reactants": {"about": "The zero of every level is the cluster alone at 1 mol/L, and the etchant together with its waters at 1 mol/L, each in the continuum. The etchant's waters are arranged as in a further search, for forms with fewer hydrogen bonds, whose softer vibrations lower the free energy. ", "cluster": {"centre": "Si6", "centre's_charge": 2.16, "centre's_neighbours": [{"atoms": "Si6–O5", "group": "O(Si), which leaves", "length_ang": 1.58, "bond_order": 0.79, "charge": -1.03, "hydrogen_bonds_accepted": 0}, {"atoms": "Si6–F7", "group": "F", "length_ang": 1.584, "bond_order": 0.66, "charge": -0.57, "hydrogen_bonds_accepted": 0, "angle_from_the_leaving_atom": 112}, {"atoms": "Si6–F8", "group": "F", "length_ang": 1.582, "bond_order": 0.67, "charge": -0.57, "hydrogen_bonds_accepted": 0, "angle_from_the_leaving_atom": 111}, {"atoms": "Si6–F9", "group": "F", "length_ang": 1.584, "bond_order": 0.66, "charge": -0.57, "hydrogen_bonds_accepted": 0, "angle_from_the_leaving_atom": 112}], "highest_filled_eV": -11.769, "lowest_empty_eV": 0.443, "imaginary_modes_counted_as_real_per_cm": ["36i"]}, "etchant_with_its_waters": {"molecules": "H₂NO⁻ + 3 H₂O", "highest_filled_eV": -8.154, "imaginary_modes_counted_as_real_per_cm": ["20i"]}}, "mechanism": "associative: the centre takes a new group, and the bond breaks afterwards", "lowest_path_found": [{"point": "the reactants' complex", "molecules": "Si₂H₂O₄F₃⁻ + H₃NO + 3 H₂O", "free_energy_at_25_C_kJ_per_mol": {"ωB97M-V": -31.6, "PBE0-D3(BJ)": -35.1, "r²SCAN-D4": -36.2, "LC-ωPBE-D3(BJ)": -29.1, "ωB97M-V in C-PCM": -38.6}, "energy_without_thermal_terms_by_ωB97M-V_kJ_per_mol": -113.4, "centre": "Si6", "centre's_charge": 2.13, "centre's_neighbours": [{"atoms": "Si6–O5", "group": "O(Si), which leaves", "length_ang": 1.572, "bond_order": 0.83, "charge": -1.03, "hydrogen_bonds_accepted": 0}, {"atoms": "Si6–F7", "group": "F", "length_ang": 1.589, "bond_order": 0.65, "charge": -0.57, "hydrogen_bonds_accepted": 0, "angle_from_the_leaving_atom": 114}, {"atoms": "Si6–F8", "group": "F", "length_ang": 1.588, "bond_order": 0.66, "charge": -0.57, "hydrogen_bonds_accepted": 0, "angle_from_the_leaving_atom": 113}, {"atoms": "Si6–F9", "group": "F", "length_ang": 1.591, "bond_order": 0.65, "charge": -0.57, "hydrogen_bonds_accepted": 0, "angle_from_the_leaving_atom": 112}]}, {"point": "saddle 1", "what": "Between the two ends of its descents, Si6–O10 forms and H15 moves from O10 to O1.", "unstable_mode_per_cm": "180i", "that_mode_mostly_changes": ["Si6–O10", "O1–H15"], "free_energy_at_25_C_kJ_per_mol": {"ωB97M-V": -22.0, "PBE0-D3(BJ)": -21.9, "r²SCAN-D4": -28.1, "LC-ωPBE-D3(BJ)": -17.5, "ωB97M-V in C-PCM": -25.9}, "energy_without_thermal_terms_by_ωB97M-V_kJ_per_mol": -112.0, "centre": "Si6", "centre's_charge": 2.05, "centre's_neighbours": [{"atoms": "Si6–O5", "group": "O(Si), which leaves", "length_ang": 1.603, "bond_order": 0.79, "charge": -1.03, "hydrogen_bonds_accepted": 0}, {"atoms": "Si6–F7", "group": "F", "length_ang": 1.605, "bond_order": 0.62, "charge": -0.58, "hydrogen_bonds_accepted": 0, "angle_from_the_leaving_atom": 119}, {"atoms": "Si6–F8", "group": "F", "length_ang": 1.608, "bond_order": 0.62, "charge": -0.58, "hydrogen_bonds_accepted": 0, "angle_from_the_leaving_atom": 120}, {"atoms": "Si6–F9", "group": "F", "length_ang": 1.634, "bond_order": 0.59, "charge": -0.61, "hydrogen_bonds_accepted": 0, "angle_from_the_leaving_atom": 101}, {"atoms": "Si6–O10", "group": "OH(N)", "length_ang": 2.202, "bond_order": 0.25, "charge": -0.51, "hydrogen_bonds_accepted": 0, "angle_from_the_leaving_atom": 87}], "other_changing_bonds": [{"atoms": "O1–H15", "length_ang": 1.427, "bond_order": 0.25}, {"atoms": "O10–H15", "length_ang": 1.065, "bond_order": 0.58}]}, {"point": "intermediate 1", "what": "an adduct", "molecules": "Si₂H₅NO₅F₃⁻ + 3 H₂O", "free_energy_at_25_C_kJ_per_mol": {"ωB97M-V": -76.0, "PBE0-D3(BJ)": -70.2, "r²SCAN-D4": -74.6, "LC-ωPBE-D3(BJ)": -70.9, "ωB97M-V in C-PCM": -80.5}, "energy_without_thermal_terms_by_ωB97M-V_kJ_per_mol": -169.9, "centre": "Si6", "centre's_charge": 1.99, "centre's_neighbours": [{"atoms": "Si6–O5", "group": "O(Si), which leaves", "length_ang": 1.652, "bond_order": 0.67, "charge": -1.03, "hydrogen_bonds_accepted": 0}, {"atoms": "Si6–F7", "group": "F", "length_ang": 1.711, "bond_order": 0.48, "charge": -0.62, "hydrogen_bonds_accepted": 1, "angle_from_the_leaving_atom": 91}, {"atoms": "Si6–F8", "group": "F", "length_ang": 1.708, "bond_order": 0.5, "charge": -0.63, "hydrogen_bonds_accepted": 0, "angle_from_the_leaving_atom": 93}, {"atoms": "Si6–F9", "group": "F", "length_ang": 1.638, "bond_order": 0.6, "charge": -0.6, "hydrogen_bonds_accepted": 0, "angle_from_the_leaving_atom": 116}, {"atoms": "Si6–O10", "group": "O(N)", "length_ang": 1.681, "bond_order": 0.68, "charge": -0.66, "hydrogen_bonds_accepted": 0, "angle_from_the_leaving_atom": 123}]}, {"point": "saddle 2", "what": "Between the two ends of its descents, Si6–O13 forms.", "unstable_mode_per_cm": "68i", "that_mode_mostly_changes": ["Si6–O13"], "free_energy_at_25_C_kJ_per_mol": {"ωB97M-V": -59.1, "PBE0-D3(BJ)": -48.9, "r²SCAN-D4": -55.8, "LC-ωPBE-D3(BJ)": -53.7, "ωB97M-V in C-PCM": -59.9}, "energy_without_thermal_terms_by_ωB97M-V_kJ_per_mol": -142.2, "note": "By ωB97M-V, with the thermal terms, it lies under a neighbouring minimum, and so is no barrier from that side.", "centre": "Si6", "centre's_charge": 1.98, "centre's_neighbours": [{"atoms": "Si6–O5", "group": "O(Si), which leaves", "length_ang": 1.658, "bond_order": 0.66, "charge": -1.04, "hydrogen_bonds_accepted": 0}, {"atoms": "Si6–F7", "group": "F", "length_ang": 1.68, "bond_order": 0.53, "charge": -0.63, "hydrogen_bonds_accepted": 0, "angle_from_the_leaving_atom": 100}, {"atoms": "Si6–F8", "group": "F", "length_ang": 1.669, "bond_order": 0.56, "charge": -0.62, "hydrogen_bonds_accepted": 0, "angle_from_the_leaving_atom": 103}, {"atoms": "Si6–F9", "group": "F", "length_ang": 1.669, "bond_order": 0.54, "charge": -0.63, "hydrogen_bonds_accepted": 0, "angle_from_the_leaving_atom": 101}, {"atoms": "Si6–O10", "group": "O(N)", "length_ang": 1.735, "bond_order": 0.59, "charge": -0.62, "hydrogen_bonds_accepted": 1, "angle_from_the_leaving_atom": 105}, {"atoms": "Si6–O13", "group": "OH₂", "length_ang": 2.959, "bond_order": 0.06, "charge": -0.82, "hydrogen_bonds_accepted": 0, "angle_from_the_leaving_atom": 174}]}, {"point": "intermediate 2", "what": "an adduct", "molecules": "Si₂H₇NO₆F₃⁻ + 2 H₂O", "free_energy_at_25_C_kJ_per_mol": {"ωB97M-V": -58.8, "PBE0-D3(BJ)": -47.7, "r²SCAN-D4": -56.2, "LC-ωPBE-D3(BJ)": -55.7, "ωB97M-V in C-PCM": -62.7}, "energy_without_thermal_terms_by_ωB97M-V_kJ_per_mol": -158.9, "centre": "Si6", "centre's_charge": 1.93, "centre's_neighbours": [{"atoms": "Si6–O5", "group": "O(Si), which leaves", "length_ang": 1.762, "bond_order": 0.53, "charge": -1.03, "hydrogen_bonds_accepted": 1}, {"atoms": "Si6–F7", "group": "F", "length_ang": 1.681, "bond_order": 0.52, "charge": -0.64, "hydrogen_bonds_accepted": 0, "angle_from_the_leaving_atom": 93}, {"atoms": "Si6–F8", "group": "F", "length_ang": 1.704, "bond_order": 0.51, "charge": -0.65, "hydrogen_bonds_accepted": 0, "angle_from_the_leaving_atom": 175}, {"atoms": "Si6–F9", "group": "F", "length_ang": 1.69, "bond_order": 0.52, "charge": -0.64, "hydrogen_bonds_accepted": 0, "angle_from_the_leaving_atom": 89}, {"atoms": "Si6–O10", "group": "O(N)", "length_ang": 1.809, "bond_order": 0.51, "charge": -0.65, "hydrogen_bonds_accepted": 1, "angle_from_the_leaving_atom": 92}, {"atoms": "Si6–O13", "group": "OH₂", "length_ang": 1.903, "bond_order": 0.4, "charge": -0.73, "hydrogen_bonds_accepted": 0, "angle_from_the_leaving_atom": 90}]}, {"point": "saddle 3", "what": "Between the two ends of its descents, H23 moves from O13 to N11.", "unstable_mode_per_cm": "876i", "that_mode_mostly_changes": ["N11–H23", "O13–H23"], "free_energy_at_25_C_kJ_per_mol": {"ωB97M-V": -60.1, "PBE0-D3(BJ)": -54.3, "r²SCAN-D4": -64.1, "LC-ωPBE-D3(BJ)": -61.0, "ωB97M-V in C-PCM": -62.8}, "energy_without_thermal_terms_by_ωB97M-V_kJ_per_mol": -152.6, "note": "By ωB97M-V, with the thermal terms, it lies under a neighbouring minimum, and so is no barrier from that side.", "centre": "Si6", "centre's_charge": 1.92, "centre's_neighbours": [{"atoms": "Si6–O5", "group": "O(Si), which leaves", "length_ang": 1.737, "bond_order": 0.56, "charge": -1.05, "hydrogen_bonds_accepted": 0}, {"atoms": "Si6–F7", "group": "F", "length_ang": 1.687, "bond_order": 0.52, "charge": -0.64, "hydrogen_bonds_accepted": 0, "angle_from_the_leaving_atom": 92}, {"atoms": "Si6–F8", "group": "F", "length_ang": 1.707, "bond_order": 0.5, "charge": -0.66, "hydrogen_bonds_accepted": 0, "angle_from_the_leaving_atom": 177}, {"atoms": "Si6–F9", "group": "F", "length_ang": 1.716, "bond_order": 0.49, "charge": -0.62, "hydrogen_bonds_accepted": 1, "angle_from_the_leaving_atom": 89}, {"atoms": "Si6–O10", "group": "O(N)", "length_ang": 1.851, "bond_order": 0.47, "charge": -0.63, "hydrogen_bonds_accepted": 1, "angle_from_the_leaving_atom": 93}, {"atoms": "Si6–O13", "group": "OH₂", "length_ang": 1.841, "bond_order": 0.46, "charge": -0.8, "hydrogen_bonds_accepted": 0, "angle_from_the_leaving_atom": 91}], "other_changing_bonds": [{"atoms": "N11–H23", "length_ang": 1.319, "bond_order": 0.4}, {"atoms": "O13–H23", "length_ang": 1.177, "bond_order": 0.45}]}, {"point": "intermediate 3", "what": "an adduct", "molecules": "Si₂H₇NO₆F₃⁻ + 2 H₂O", "free_energy_at_25_C_kJ_per_mol": {"ωB97M-V": -89.3, "PBE0-D3(BJ)": -77.2, "r²SCAN-D4": -84.9, "LC-ωPBE-D3(BJ)": -87.9, "ωB97M-V in C-PCM": -91.0}, "energy_without_thermal_terms_by_ωB97M-V_kJ_per_mol": -190.1, "centre": "Si6", "centre's_charge": 1.91, "centre's_neighbours": [{"atoms": "Si6–O5", "group": "O(Si), which leaves", "length_ang": 1.738, "bond_order": 0.55, "charge": -1.05, "hydrogen_bonds_accepted": 0}, {"atoms": "Si6–F7", "group": "F", "length_ang": 1.733, "bond_order": 0.47, "charge": -0.62, "hydrogen_bonds_accepted": 1, "angle_from_the_leaving_atom": 90}, {"atoms": "Si6–F8", "group": "F", "length_ang": 1.704, "bond_order": 0.51, "charge": -0.65, "hydrogen_bonds_accepted": 0, "angle_from_the_leaving_atom": 176}, {"atoms": "Si6–F9", "group": "F", "length_ang": 1.728, "bond_order": 0.48, "charge": -0.62, "hydrogen_bonds_accepted": 1, "angle_from_the_leaving_atom": 93}, {"atoms": "Si6–O10", "group": "O(N)", "length_ang": 1.851, "bond_order": 0.45, "charge": -0.63, "hydrogen_bonds_accepted": 0, "angle_from_the_leaving_atom": 89}, {"atoms": "Si6–O13", "group": "OH", "length_ang": 1.758, "bond_order": 0.56, "charge": -0.9, "hydrogen_bonds_accepted": 1, "angle_from_the_leaving_atom": 90}], "imaginary_modes_counted_as_real_per_cm": ["30i"]}, {"point": "saddle 4", "what": "Between the two ends of its descents, Si6–O5 breaks and H15 moves from N11 to O5.", "unstable_mode_per_cm": "84i", "that_mode_mostly_changes": ["O5–Si6"], "free_energy_at_25_C_kJ_per_mol": {"ωB97M-V": -36.0, "PBE0-D3(BJ)": -27.0, "r²SCAN-D4": -36.5, "LC-ωPBE-D3(BJ)": -32.5, "ωB97M-V in C-PCM": -39.7}, "energy_without_thermal_terms_by_ωB97M-V_kJ_per_mol": -129.6, "centre": "Si6", "centre's_charge": 1.95, "centre's_neighbours": [{"atoms": "Si6–O5", "group": "OH(Si), which leaves", "length_ang": 2.368, "bond_order": 0.16, "charge": -0.9, "hydrogen_bonds_accepted": 1}, {"atoms": "Si6–F7", "group": "F", "length_ang": 1.648, "bond_order": 0.56, "charge": -0.62, "hydrogen_bonds_accepted": 0, "angle_from_the_leaving_atom": 175}, {"atoms": "Si6–F8", "group": "F", "length_ang": 1.688, "bond_order": 0.52, "charge": -0.64, "hydrogen_bonds_accepted": 0, "angle_from_the_leaving_atom": 82}, {"atoms": "Si6–F9", "group": "F", "length_ang": 1.695, "bond_order": 0.5, "charge": -0.62, "hydrogen_bonds_accepted": 1, "angle_from_the_leaving_atom": 85}, {"atoms": "Si6–O10", "group": "O(N)", "length_ang": 1.751, "bond_order": 0.6, "charge": -0.66, "hydrogen_bonds_accepted": 0, "angle_from_the_leaving_atom": 80}, {"atoms": "Si6–O13", "group": "OH", "length_ang": 1.716, "bond_order": 0.63, "charge": -0.89, "hydrogen_bonds_accepted": 1, "angle_from_the_leaving_atom": 84}], "other_changing_bonds": [{"atoms": "O5–H15", "length_ang": 1.053, "bond_order": 0.6}, {"atoms": "N11–H15", "length_ang": 1.518, "bond_order": 0.24}]}, {"point": "the products' complex", "molecules": "SiH₃NO₂F₃⁻ + SiH₄O₄ + 2 H₂O", "free_energy_at_25_C_kJ_per_mol": {"ωB97M-V": -75.0, "PBE0-D3(BJ)": -71.5, "r²SCAN-D4": -77.2, "LC-ωPBE-D3(BJ)": -71.5, "ωB97M-V in C-PCM": -78.7}, "energy_without_thermal_terms_by_ωB97M-V_kJ_per_mol": -169.7, "centre": "Si6", "centre's_charge": 1.99, "centre's_neighbours": [{"atoms": "Si6–O5", "group": "OH(Si), which leaves", "length_ang": 4.257, "bond_order": 0, "charge": -0.96, "hydrogen_bonds_accepted": 0}, {"atoms": "Si6–F7", "group": "F", "length_ang": 1.694, "bond_order": 0.51, "charge": -0.64, "hydrogen_bonds_accepted": 0}, {"atoms": "Si6–F8", "group": "F", "length_ang": 1.693, "bond_order": 0.51, "charge": -0.65, "hydrogen_bonds_accepted": 0}, {"atoms": "Si6–F9", "group": "F", "length_ang": 1.642, "bond_order": 0.59, "charge": -0.6, "hydrogen_bonds_accepted": 0}, {"atoms": "Si6–O10", "group": "O(N)", "length_ang": 1.702, "bond_order": 0.63, "charge": -0.63, "hydrogen_bonds_accepted": 1}, {"atoms": "Si6–O13", "group": "OH", "length_ang": 1.662, "bond_order": 0.7, "charge": -0.9, "hydrogen_bonds_accepted": 1}]}], "barrier": {"at_25_C_kJ_per_mol": {"ωB97M-V": 54.0, "PBE0-D3(BJ)": 59.7, "r²SCAN-D4": 51.4, "LC-ωPBE-D3(BJ)": 55.4, "ωB97M-V in C-PCM": 55.1}, "range_over_the_methods_kJ_per_mol": 8.3, "that_range_as_percent_of_ωB97M-V's_barrier": 15, "by_ωB97M-V_it_runs": "from intermediate 5, a side well that is reached more easily than that top, to saddle 4", "its_parts_by_ωB97M-V_kJ_per_mol": {"energy_in_a_vacuum": 54.3, "the_continuum": 1.8, "zero_point_energy": -5.7, "thermal_enthalpy": -2.4, "minus_T_times_entropy": 5.9}, "the_same_rise_by_the_structures'_B3LYP-D4_kJ_per_mol": 63.8}, "rates": [{"celsius": 25, "barrier_by_ωB97M-V_kJ_per_mol": 54.0, "log10_of_the_rate_per_second_with_1_mol_per_L_of_etchant": {"ωB97M-V": 3.3, "PBE0-D3(BJ)": 2.3, "r²SCAN-D4": 3.8, "LC-ωPBE-D3(BJ)": 3.1, "ωB97M-V in C-PCM": 3.1}}, {"celsius": 80, "barrier_by_ωB97M-V_kJ_per_mol": 54.9, "log10_of_the_rate_per_second_with_1_mol_per_L_of_etchant": {"ωB97M-V": 4.8, "PBE0-D3(BJ)": 3.9, "r²SCAN-D4": 5.1, "LC-ωPBE-D3(BJ)": 4.6, "ωB97M-V in C-PCM": 4.6}}], "another_path": {"mechanism": "associative: the centre takes a new group, and the bond breaks afterwards", "points": ["the reactants' complex", {"point": "saddle 5", "what": "Between the two ends of its descents, Si6–O13 forms.", "unstable_mode_per_cm": "41i", "that_mode_mostly_changes": ["Si6–O13"], "free_energy_at_25_C_kJ_per_mol": {"ωB97M-V": -13.3, "PBE0-D3(BJ)": -11.8, "r²SCAN-D4": -15.1, "LC-ωPBE-D3(BJ)": -6.7, "ωB97M-V in C-PCM": -19.0}, "energy_without_thermal_terms_by_ωB97M-V_kJ_per_mol": -100.4, "centre": "Si6", "centre's_charge": 2.12, "centre's_neighbours": [{"atoms": "Si6–O5", "group": "O(Si), which leaves", "length_ang": 1.573, "bond_order": 0.81, "charge": -1.02, "hydrogen_bonds_accepted": 0}, {"atoms": "Si6–F7", "group": "F", "length_ang": 1.587, "bond_order": 0.65, "charge": -0.57, "hydrogen_bonds_accepted": 0, "angle_from_the_leaving_atom": 116}, {"atoms": "Si6–F8", "group": "F", "length_ang": 1.587, "bond_order": 0.66, "charge": -0.57, "hydrogen_bonds_accepted": 0, "angle_from_the_leaving_atom": 114}, {"atoms": "Si6–F9", "group": "F", "length_ang": 1.6, "bond_order": 0.64, "charge": -0.58, "hydrogen_bonds_accepted": 0, "angle_from_the_leaving_atom": 109}, {"atoms": "Si6–O13", "group": "OH₂", "length_ang": 2.902, "bond_order": 0.07, "charge": -0.84, "hydrogen_bonds_accepted": 0, "angle_from_the_leaving_atom": 79}]}, {"point": "intermediate 4", "what": "an adduct", "molecules": "Si₂H₄O₅F₃⁻ + H₃NO + 2 H₂O", "free_energy_at_25_C_kJ_per_mol": {"ωB97M-V": -31.7, "PBE0-D3(BJ)": -35.8, "r²SCAN-D4": -40.9, "LC-ωPBE-D3(BJ)": -32.6, "ωB97M-V in C-PCM": -34.8}, "energy_without_thermal_terms_by_ωB97M-V_kJ_per_mol": -126.9, "centre": "Si6", "centre's_charge": 2.03, "centre's_neighbours": [{"atoms": "Si6–O5", "group": "O(Si), which leaves", "length_ang": 1.621, "bond_order": 0.73, "charge": -1.04, "hydrogen_bonds_accepted": 0}, {"atoms": "Si6–F7", "group": "F", "length_ang": 1.677, "bond_order": 0.55, "charge": -0.64, "hydrogen_bonds_accepted": 0, "angle_from_the_leaving_atom": 95}, {"atoms": "Si6–F8", "group": "F", "length_ang": 1.635, "bond_order": 0.59, "charge": -0.6, "hydrogen_bonds_accepted": 0, "angle_from_the_leaving_atom": 117}, {"atoms": "Si6–F9", "group": "F", "length_ang": 1.635, "bond_order": 0.59, "charge": -0.6, "hydrogen_bonds_accepted": 0, "angle_from_the_leaving_atom": 119}, {"atoms": "Si6–O13", "group": "OH₂", "length_ang": 1.849, "bond_order": 0.45, "charge": -0.74, "hydrogen_bonds_accepted": 0, "angle_from_the_leaving_atom": 95}]}, {"point": "saddle 6", "what": "Between the two ends of its descents, H22 moves from O13 to N11.", "unstable_mode_per_cm": "495i", "that_mode_mostly_changes": ["N11–H22", "O13–H22"], "free_energy_at_25_C_kJ_per_mol": {"ωB97M-V": -35.0, "PBE0-D3(BJ)": -41.4, "r²SCAN-D4": -47.7, "LC-ωPBE-D3(BJ)": -38.7, "ωB97M-V in C-PCM": -37.2}, "energy_without_thermal_terms_by_ωB97M-V_kJ_per_mol": -123.3, "note": "By ωB97M-V, with the thermal terms, it lies under a neighbouring minimum, and so is no barrier from that side.", "centre": "Si6", "centre's_charge": 2.02, "centre's_neighbours": [{"atoms": "Si6–O5", "group": "O(Si), which leaves", "length_ang": 1.631, "bond_order": 0.72, "charge": -1.04, "hydrogen_bonds_accepted": 0}, {"atoms": "Si6–F7", "group": "F", "length_ang": 1.687, "bond_order": 0.54, "charge": -0.64, "hydrogen_bonds_accepted": 0, "angle_from_the_leaving_atom": 94}, {"atoms": "Si6–F8", "group": "F", "length_ang": 1.642, "bond_order": 0.59, "charge": -0.61, "hydrogen_bonds_accepted": 0, "angle_from_the_leaving_atom": 116}, {"atoms": "Si6–F9", "group": "F", "length_ang": 1.644, "bond_order": 0.58, "charge": -0.61, "hydrogen_bonds_accepted": 0, "angle_from_the_leaving_atom": 119}, {"atoms": "Si6–O13", "group": "OH₂", "length_ang": 1.804, "bond_order": 0.49, "charge": -0.79, "hydrogen_bonds_accepted": 0, "angle_from_the_leaving_atom": 96}], "other_changing_bonds": [{"atoms": "N11–H22", "length_ang": 1.36, "bond_order": 0.37}, {"atoms": "O13–H22", "length_ang": 1.152, "bond_order": 0.48}]}, {"point": "intermediate 5", "what": "an adduct", "molecules": "Si₂H₄O₅F₃⁻ + H₃NO + 2 H₂O", "free_energy_at_25_C_kJ_per_mol": {"ωB97M-V": -90.0, "PBE0-D3(BJ)": -86.7, "r²SCAN-D4": -88.0, "LC-ωPBE-D3(BJ)": -87.3, "ωB97M-V in C-PCM": -94.8}, "energy_without_thermal_terms_by_ωB97M-V_kJ_per_mol": -185.8, "centre": "Si6", "centre's_charge": 2.0, "centre's_neighbours": [{"atoms": "Si6–O5", "group": "O(Si), which leaves", "length_ang": 1.654, "bond_order": 0.68, "charge": -1.04, "hydrogen_bonds_accepted": 0}, {"atoms": "Si6–F7", "group": "F", "length_ang": 1.716, "bond_order": 0.48, "charge": -0.62, "hydrogen_bonds_accepted": 1, "angle_from_the_leaving_atom": 91}, {"atoms": "Si6–F8", "group": "F", "length_ang": 1.641, "bond_order": 0.6, "charge": -0.6, "hydrogen_bonds_accepted": 0, "angle_from_the_leaving_atom": 118}, {"atoms": "Si6–F9", "group": "F", "length_ang": 1.709, "bond_order": 0.5, "charge": -0.65, "hydrogen_bonds_accepted": 0, "angle_from_the_leaving_atom": 94}, {"atoms": "Si6–O13", "group": "OH", "length_ang": 1.682, "bond_order": 0.68, "charge": -0.88, "hydrogen_bonds_accepted": 1, "angle_from_the_leaving_atom": 119}]}, {"point": "saddle 7", "what": "Between the two ends of its descents, Si6–O10 forms.", "unstable_mode_per_cm": "83i", "that_mode_mostly_changes": ["Si6–O10"], "free_energy_at_25_C_kJ_per_mol": {"ωB97M-V": -52.6, "PBE0-D3(BJ)": -45.0, "r²SCAN-D4": -51.8, "LC-ωPBE-D3(BJ)": -49.9, "ωB97M-V in C-PCM": -49.5}, "energy_without_thermal_terms_by_ωB97M-V_kJ_per_mol": -149.6, "centre": "Si6", "centre's_charge": 1.97, "centre's_neighbours": [{"atoms": "Si6–O5", "group": "O(Si), which leaves", "length_ang": 1.708, "bond_order": 0.6, "charge": -1.04, "hydrogen_bonds_accepted": 0}, {"atoms": "Si6–F7", "group": "F", "length_ang": 1.644, "bond_order": 0.57, "charge": -0.62, "hydrogen_bonds_accepted": 0, "angle_from_the_leaving_atom": 98}, {"atoms": "Si6–F8", "group": "F", "length_ang": 1.71, "bond_order": 0.52, "charge": -0.62, "hydrogen_bonds_accepted": 1, "angle_from_the_leaving_atom": 168}, {"atoms": "Si6–F9", "group": "F", "length_ang": 1.681, "bond_order": 0.54, "charge": -0.61, "hydrogen_bonds_accepted": 0, "angle_from_the_leaving_atom": 90}, {"atoms": "Si6–O10", "group": "O(N)", "length_ang": 2.763, "bond_order": 0.09, "charge": -0.64, "hydrogen_bonds_accepted": 2, "angle_from_the_leaving_atom": 81}, {"atoms": "Si6–O13", "group": "OH", "length_ang": 1.702, "bond_order": 0.66, "charge": -0.91, "hydrogen_bonds_accepted": 1, "angle_from_the_leaving_atom": 89}]}, "intermediate 3", "saddle 4", "the products' complex"], "barrier_at_25_C_kJ_per_mol": {"ωB97M-V": 54.0, "PBE0-D3(BJ)": 59.7, "r²SCAN-D4": 51.4, "LC-ωPBE-D3(BJ)": 55.4, "ωB97M-V in C-PCM": 55.1}}, "net_reaction": {"about": "That bond's reaction with the neutral reagent, between separate molecules in the continuum with no explicit water, each at 1 mol/L but for water, which is pure. Against eight measured equilibria, ωB97M-V's net reactions are 28 kJ/mol (109%) too favourable for the four in which HF replaces a borate's OH, and 6 (47%) off on average for the rest.", "smiles": "NO + O[Si](O)(O)O[Si](F)(F)F >> NO[Si](F)(F)F + O[Si](O)(O)O", "free_energy_at_25_C_kJ_per_mol": {"ωB97M-V": 17.3, "PBE0-D3(BJ)": 19.8, "r²SCAN-D4": 16.4, "LC-ωPBE-D3(BJ)": 21.9, "CCSD(T)": 18.3, "ωB97M-V in C-PCM": 21.2}, "energy_without_thermal_terms_by_ωB97M-V_kJ_per_mol": 22.1}, "other_saddles_or_held_points": {"about": "These are the structures' own B3LYP-D4 energies, with no thermal terms, above the reactants' complex. None is on the paths above.", "list": [{"between": ["intermediate 2", "an adduct"], "is_a_saddle": true, "energy_kJ_per_mol": 13.8, "changing_bonds_ang": ["O–H 1.54", "O–H 1.29", "O–H 1.15", "O–H 1.03"]}, {"between": ["intermediate 1", "an adduct"], "is_a_saddle": true, "energy_kJ_per_mol": 14.3, "changing_bonds_ang": ["O–H 1.42", "Si–O 1.91", "O–H 1.15", "O–H 1.28", "O–H 1.07"]}, {"between": ["the reactants' complex", "an adduct"], "is_a_saddle": true, "energy_kJ_per_mol": 16.7, "changing_bonds_ang": ["Si–O 2.16"]}, {"between": ["the products' complex", "an adduct"], "is_a_saddle": true, "energy_kJ_per_mol": 22.2, "changing_bonds_ang": ["O–Si 1.93", "O–H 1.29", "O–H 1.66", "O–H 1.14"]}, {"between": ["the products' complex", "intermediate 2"], "is_a_saddle": true, "energy_kJ_per_mol": 23.8, "changing_bonds_ang": ["O–Si 1.86", "O–H 1.30", "O–H 1.13", "O–H 1.06", "O–H 1.46"]}]}, "starts_in_the_search": 9483, "series": ["Si–OSi(OH)₃, with OH or F on the centre, in which what changes is the number of F groups on the centre", "SiF–OSi(OH)₃, with F or OSi(OH)₃ on the centre, in which what changes is the number of OSi(OH)₃ groups on the centre", "SiF₃ bound to another Si through O, in which what changes is the group that leaves", "SiF₃ bound to a glass's dopant through O, in which what changes is the group that leaves", "MF₃–OM(OH)₃, in which what changes is the element M", "MF₃–OSi(OH)₃, in which what changes is the element M", "SiF₃–OSi(OH)₃ with each etchant"], "structures_ang": {"the separate cluster": ["O -0.281 1.280 1.276", "Si -0.908 -0.029 0.536", "O -2.305 0.234 -0.246", "O -1.263 -1.268 1.523", "O 0.275 -0.456 -0.522", "Si 1.671 -0.263 -1.237", "F 1.926 1.240 -1.670", "F 1.758 -1.148 -2.545", "F 2.882 -0.685 -0.307", "H -0.795 1.749 1.951", "H -2.367 0.950 -0.896", "H -0.592 -1.604 2.136"], "the reactants' complex": ["O -2.308 -0.640 0.307", "Si -1.016 0.363 0.406", "O -1.611 1.863 0.680", "O -0.009 0.211 -0.814", "O -0.213 -0.046 1.836", "Si 0.501 -1.168 2.673", "F 0.577 -2.574 1.936", "F 1.981 -0.776 3.093", "F -0.259 -1.448 4.043", "O -0.617 -1.804 -2.399", "N -1.742 -2.368 -1.725", "O 2.355 -0.900 -0.190", "O 1.303 2.345 -1.655", "O 0.206 3.855 0.326", "H -2.200 -1.341 -0.410", "H -0.971 2.618 0.613", "H -0.357 -1.014 -1.834", "H -1.472 -3.320 -1.455", "H -2.475 -2.471 -2.433", "H 2.240 -1.852 -0.325", "H 1.474 -0.504 -0.433", "H 0.825 1.510 -1.363", "H 2.246 2.142 -1.560", "H 0.716 3.390 -0.387", "H 0.823 3.930 1.071"], "saddle 1": ["O 0.706 0.062 1.091", "Si 1.073 -0.956 -0.086", "O 1.009 -2.545 0.308", "O 2.554 -0.772 -0.761", "O -0.067 -0.695 -1.296", "Si -1.222 0.337 -1.708", "F -0.956 1.910 -1.521", "F -2.758 -0.136 -1.689", "F -1.072 0.318 -3.335", "O -1.630 0.573 0.443", "N -2.452 -0.426 1.064", "O -1.317 -2.900 1.657", "O 2.888 1.829 -1.503", "O 1.632 2.535 0.815", "H -0.654 0.413 0.839", "H 0.200 -2.788 0.830", "H 2.749 0.141 -1.092", "H -3.214 -0.587 0.398", "H -2.883 0.045 1.866", "H -1.724 -2.000 1.490", "H -1.176 -2.937 2.615", "H 2.300 2.054 -2.241", "H 2.447 2.204 -0.697", "H 2.267 2.718 1.523", "H 1.300 1.604 0.988"], "intermediate 1": ["O 3.481 -0.443 -0.939", "Si 1.851 -0.294 -0.988", "O 1.110 -1.736 -1.310", "O 1.444 0.741 -2.171", "O 1.404 0.245 0.472", "Si 0.548 -0.152 1.828", "F 0.398 1.497 2.258", "F 0.649 -1.827 1.507", "F 1.420 -0.389 3.194", "O -1.132 -0.190 1.857", "N -1.901 -1.301 1.381", "O -1.071 2.930 0.415", "O -1.761 -1.183 -1.371", "O -1.117 1.439 -1.939", "H 3.948 -0.742 -1.733", "H 1.022 -2.319 -0.536", "H 0.491 1.052 -2.163", "H -0.527 2.470 1.087", "H -1.518 -2.147 1.815", "H -1.134 1.953 -1.098", "H -0.605 3.763 0.246", "H -1.864 -1.264 -0.377", "H -0.849 -1.494 -1.532", "H -2.819 -1.152 1.808", "H -1.467 0.542 -1.710"], "saddle 2": ["O 1.582 -3.095 2.597", "Si 0.201 -2.284 2.238", "O 0.213 -0.911 3.106", "O -1.019 -3.289 2.687", "O 0.067 -1.956 0.651", "Si 0.522 -0.752 -0.393", "F 2.006 -0.326 0.270", "F 1.369 -1.572 -1.575", "F -0.776 -0.727 -1.442", "O -0.174 0.702 0.248", "N 0.316 1.220 1.488", "O -1.995 2.290 -0.941", "O 1.520 1.181 -2.400", "O -0.857 2.181 -3.423", "H 1.223 1.657 1.294", "H -2.859 1.854 -0.893", "H -1.927 -3.029 2.473", "H -0.330 1.982 1.711", "H 0.697 1.523 -2.822", "H -1.364 1.666 -0.497", "H 1.693 -3.991 2.246", "H -1.338 2.279 -2.562", "H -0.771 3.082 -3.769", "H 0.284 -0.042 2.577", "H 1.717 0.357 -2.869"], "intermediate 2": ["O -3.159 -0.568 0.515", "Si -1.619 -0.129 0.894", "O -1.333 -0.572 2.451", "O -1.587 1.508 0.772", "O -0.548 -0.799 -0.116", "Si 1.152 -1.242 0.007", "F 0.794 -2.776 0.595", "F 2.828 -1.551 0.040", "F 1.108 -1.723 -1.612", "O 1.247 -0.645 1.712", "N 1.950 0.576 1.919", "O -1.399 -0.314 -2.696", "O 1.644 0.505 -0.563", "O -0.345 1.967 -1.654", "H -3.386 -1.508 0.575", "H 0.929 1.067 -0.968", "H -1.203 1.854 -0.065", "H 2.822 0.344 2.405", "H 1.387 1.129 2.572", "H -1.050 -0.670 -1.843", "H -0.864 -0.739 -3.382", "H -0.760 1.291 -2.246", "H 1.911 0.927 0.331", "H -0.356 -0.682 2.550", "H -0.165 2.750 -2.195"], "saddle 3": ["O -2.045 1.475 0.429", "Si -1.913 -0.148 0.636", "O -3.356 -0.740 0.101", "O -1.780 -0.526 2.236", "O -0.654 -0.723 -0.173", "Si 0.969 -1.279 0.102", "F 0.445 -2.846 0.443", "F 2.592 -1.763 0.312", "F 1.122 -1.582 -1.580", "O 0.877 -0.925 1.917", "N 1.575 0.250 2.279", "O -0.233 0.122 -3.232", "O 1.636 0.425 -0.104", "O -0.124 2.121 -1.399", "H -1.408 1.847 -0.227", "H 1.015 1.073 -0.512", "H -0.836 -0.751 2.423", "H 2.406 -0.010 2.822", "H 0.968 0.821 2.877", "H 0.243 -0.537 -2.679", "H 0.308 0.219 -4.030", "H -0.195 1.511 -2.179", "H 1.758 0.667 1.041", "H -3.525 -1.684 0.241", "H 0.155 2.982 -1.744"], "intermediate 3": ["O 1.967 -0.575 2.242", "Si 0.761 0.339 1.608", "O -0.435 0.287 2.729", "O 1.251 1.908 1.416", "O 0.290 -0.236 0.182", "Si 0.123 0.243 -1.480", "F 1.572 -0.617 -1.888", "F -0.066 0.603 -3.135", "F 1.071 1.671 -1.269", "O -0.791 -1.334 -1.803", "N -1.699 -1.648 -0.807", "O 3.388 -1.324 0.010", "O -1.378 1.073 -1.090", "O -2.538 1.290 1.305", "H -1.227 -1.591 0.115", "H 2.723 -1.108 -0.683", "H 1.309 2.139 0.466", "H -2.065 -2.596 -0.962", "H -2.480 -0.972 -0.796", "H 3.544 -2.276 -0.080", "H 2.582 -0.914 1.545", "H -1.794 1.481 -1.860", "H -2.128 1.251 0.394", "H -1.276 0.673 2.373", "H -2.703 2.231 1.469"], "saddle 4": ["O 2.070 -1.210 1.603", "Si 0.872 -0.101 1.434", "O 0.080 -0.170 2.850", "O 1.412 1.418 1.145", "O -0.070 -0.442 0.128", "Si 0.982 -0.236 -1.984", "F 1.678 -0.225 -3.477", "F -0.610 -0.014 -2.501", "F 2.430 -0.470 -1.134", "O 0.732 -1.969 -1.942", "N -0.403 -2.470 -1.251", "O -2.090 1.432 2.864", "O 1.095 1.421 -1.552", "O -2.297 1.232 0.130", "H -0.392 -1.396 -0.179", "H -2.237 1.468 1.886", "H 1.393 1.622 0.174", "H -0.170 -3.435 -1.001", "H -1.187 -2.510 -1.911", "H -1.873 2.341 3.122", "H 2.601 -1.323 0.797", "H 0.300 1.921 -1.785", "H -2.087 2.042 -0.359", "H -0.712 0.427 2.941", "H -1.515 0.649 0.003"], "the products' complex": ["O -0.429 0.017 3.747", "Si -0.410 -0.011 2.107", "O -1.147 1.351 1.573", "O 1.176 0.004 1.681", "O -1.150 -1.365 1.592", "Si -0.488 0.696 -2.073", "F -2.164 0.725 -1.827", "F 1.173 0.587 -2.382", "F -0.736 1.112 -3.642", "O -0.400 -0.950 -1.650", "N -1.485 -1.669 -1.054", "O 1.846 -1.708 -0.253", "O -0.295 1.895 -0.938", "O 2.096 2.255 0.325", "H -1.320 -1.503 0.599", "H 1.089 -1.491 -0.849", "H 1.472 -0.687 1.022", "H -1.385 -2.620 -1.423", "H -2.352 -1.290 -1.447", "H 1.719 -2.638 -0.011", "H -1.284 0.093 4.196", "H 0.637 2.092 -0.671", "H 1.871 1.470 0.876", "H -0.946 1.619 0.640", "H 2.914 2.013 -0.135"], "saddle 5": ["O 1.744 -2.758 0.999", "Si 0.854 -1.473 0.464", "O -0.273 -2.129 -0.561", "O 0.319 -0.527 1.601", "O 1.811 -0.635 -0.609", "Si 2.294 -0.186 -2.036", "F 1.197 -0.198 -3.183", "F 3.074 1.196 -2.043", "F 3.387 -1.225 -2.572", "O -2.128 0.042 2.276", "N -2.748 0.745 1.199", "O -1.830 0.128 -1.353", "O 0.342 1.875 -1.434", "O 0.875 2.041 1.310", "H 2.211 -2.643 1.840", "H -1.205 -0.203 1.951", "H 0.185 2.525 1.787", "H -3.736 0.480 1.241", "H -2.720 1.741 1.441", "H -1.364 -0.721 -1.222", "H -2.162 0.358 -0.437", "H -0.448 1.286 -1.443", "H 0.530 2.005 -0.478", "H -0.878 -2.794 -0.199", "H 0.666 1.070 1.462"], "intermediate 4": ["O -1.483 1.865 0.317", "Si 0.173 1.887 0.318", "O 0.588 3.411 0.815", "O 0.834 1.564 -1.087", "O 0.662 0.864 1.520", "Si 0.879 -0.624 2.126", "F 1.179 -0.106 3.694", "F 2.385 -1.256 2.045", "F -0.422 -1.461 2.654", "O -2.427 -0.459 -0.960", "N -1.937 -1.577 -0.218", "O -0.656 0.228 -2.785", "O 0.584 -1.498 0.525", "O 2.200 -0.614 -1.312", "H -1.908 1.071 -0.076", "H -1.755 -0.296 -1.690", "H 1.771 0.305 -1.241", "H -2.251 -2.423 -0.707", "H -2.463 -1.553 0.661", "H -0.093 -0.496 -3.098", "H -0.066 0.773 -2.169", "H -0.397 -1.529 0.167", "H 1.221 -1.246 -0.222", "H 0.282 3.691 1.690", "H 3.100 -0.520 -0.968"], "saddle 6": ["O -1.416 1.832 0.397", "Si 0.239 1.914 0.315", "O 0.622 3.460 0.766", "O 0.836 1.593 -1.119", "O 0.826 0.933 1.508", "Si 0.837 -0.579 2.120", "F 1.137 -0.074 3.701", "F 2.290 -1.346 2.121", "F -0.577 -1.239 2.635", "O -2.377 -0.529 -0.887", "N -1.864 -1.689 -0.251", "O -0.721 0.264 -2.741", "O 0.497 -1.418 0.559", "O 2.185 -0.619 -1.334", "H -1.833 1.023 0.033", "H -1.736 -0.312 -1.640", "H 1.765 0.301 -1.269", "H -2.025 -2.494 -0.871", "H -2.459 -1.832 0.572", "H -0.167 -0.438 -3.115", "H -0.100 0.808 -2.151", "H -0.576 -1.542 0.158", "H 1.147 -1.222 -0.177", "H 0.384 3.729 1.666", "H 3.088 -0.524 -0.995"], "intermediate 5": ["O -1.621 -1.696 -1.357", "Si -0.849 -0.329 -1.803", "O 0.751 -0.513 -2.040", "O -1.415 0.096 -3.285", "O -1.136 0.797 -0.656", "Si -0.466 2.209 -0.117", "F -0.900 1.842 1.502", "F -1.439 3.527 -0.010", "F -0.015 2.722 -1.684", "O 2.248 -0.112 1.254", "N 2.313 -1.005 0.141", "O -0.171 -0.544 2.611", "O 1.144 2.224 0.370", "O -1.509 -2.448 1.213", "H -1.037 -1.754 1.748", "H 1.747 2.504 -0.336", "H -2.388 -2.522 1.614", "H -2.374 0.140 -3.407", "H 2.003 -1.911 0.507", "H -0.540 0.305 2.291", "H 0.742 -0.525 2.250", "H 3.308 -1.116 -0.078", "H 1.863 0.731 0.902", "H 1.338 -0.659 -1.233", "H -1.598 -1.962 -0.396"], "saddle 7": ["O -1.160 0.175 3.308", "Si -1.310 0.540 1.710", "O -0.167 1.603 1.205", "O -2.787 1.257 1.694", "O -1.269 -0.760 0.750", "Si -0.076 -1.914 0.348", "F -0.808 -3.237 0.993", "F 1.311 -2.776 -0.159", "F 0.857 -1.400 1.647", "O 1.219 0.354 -0.553", "N 0.597 0.604 -1.775", "O -0.806 3.059 -1.107", "O -0.587 -1.853 -1.275", "O 3.483 -1.037 -0.814", "H -0.400 -0.381 3.539", "H 3.095 -1.905 -0.617", "H -3.091 1.648 0.862", "H -0.040 -0.195 -1.980", "H 0.045 1.489 -1.736", "H -0.713 2.735 -0.184", "H -1.759 3.050 -1.280", "H -0.083 -2.455 -1.841", "H 2.685 -0.445 -0.742", "H 0.476 1.160 0.543", "H 1.287 0.684 -2.536"]}, "run_times": ["search by a learned potential (OrbMol-v2) plus a model of solvation (25 atoms): 544 s on 32 vCPUs (AMD EPYC).", "convergence of saddles, with the descents to their ends, by B3LYP-D4 in C-PCM water, in PySCF, 14 runs (25 atoms): 317 to 2,602 s each on 8 vCPUs (AMD EPYC, Intel Xeon).", "relaxation of the lowest candidates by B3LYP-D4 in C-PCM water, in PySCF, 7 runs (25 atoms): 185 to 717 s each on 8 vCPUs (AMD EPYC, Intel Xeon).", "vibrations by B3LYP-D4 in C-PCM water, in PySCF, 15 runs (12 to 25 atoms): 113 to 1,292 s each on 16 vCPUs (AMD EPYC, Intel Xeon).", "def2-TZVPD single points in PySCF, in four functionals in SMD water, and in ωB97M-V also in C-PCM and a vacuum, 21 runs (25 atoms): 499 to 857 s each on 8 vCPUs (AMD EPYC, Intel Xeon).", "search by a learned potential (OrbMol-v2) plus a model of solvation, 2 runs (12 to 13 atoms): 83 to 217 s each on 16 vCPUs (AMD EPYC, Intel Xeon).", "relaxation of the lowest candidates by B3LYP-D4 in C-PCM water, in PySCF, 5 runs (5 to 13 atoms): 22 to 435 s each on 4 vCPUs (AMD EPYC).", "vibrations by B3LYP-D4 in C-PCM water, in PySCF, 4 runs (5 to 13 atoms): 15 to 181 s each on 4 vCPUs (AMD EPYC).", "search by a learned potential (OrbMol-v2) plus a model of solvation, 3 runs (5 to 9 atoms): 72 to 208 s each on 4 vCPUs (AMD EPYC).", "def2-TZVPD single points in PySCF, in four functionals in SMD water, and in ωB97M-V also in C-PCM and a vacuum, 5 runs (5 to 13 atoms): 28 to 238 s each on 4 vCPUs (AMD EPYC, Intel Xeon)."]}